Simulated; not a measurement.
{"formula": "AgIBr", "space_group": "P-1", "property": "band gap", "method": {"name": "HSE06, without phonons or spin–orbit coupling, but for the values that name the coupling", "program": "dft", "known_error": "In our tests on 80 compounds of Cu or Ag, HSE06 missed the measured gap by 0.35 eV on average, and was usually too narrow."}, "notes": ["HSE06's band edges were sought on its k-mesh, at points where the ground state's bands lie at or near their edges, and where its own levels pointed to a narrower gap. So a place that symmetry doesn't fix is usually taken from those bands, and is only rough.", "The change that spin–orbit coupling makes to the gap is from HSE06 made self-consistent with it.", "Coordinates of k are in the reciprocal axes of the conventional cell."], "caution": "The crystal's structure or ground state is in some doubt; see the notes after the results.", "structure": {"cell": {"a": 4.177, "b": 5.679, "c": 8.821, "alpha": 113.54, "beta": 99.59, "gamma": 100.65}, "sites": [["Ag", "2i", 0.2438, 0.2283, 0.4092], ["I", "2i", 0.4061, 0.8905, 0.1069], ["Br", "2i", 0.1344, 0.6603, 0.3577]], "relaxed_in": "r²SCAN+rVV10", "starting_structure": "a calculated one from the Open Quantum Materials Database"}, "values": {"band_gap_eV": 1.6, "gap_type": "indirect", "valence_top_at": "zone-boundary point k = (0, 0.5, 0)", "conduction_bottom_at": "near k = (0.05, 0.14, −0.34)", "least_direct_gap_eV": 1.77, "least_direct_gap_at": "zone-boundary point k = (0, 0.5, 0)", "band_gap_with_spin_orbit_eV": 1.57, "least_direct_gap_with_spin_orbit_eV": 1.74}, "ground_state": {"method": "r²SCAN+rVV10", "program": "dft", "energy_above_hull_meV_per_atom": 35, "band_gap_eV": 0.93, "band_gap_with_spin_orbit_eV": 0.9, "magnetic_order": "none"}, "notes_on_the_results": {"notes": ["The remaining notes are on the crystal's structure and ground state.", "The crystal's relaxation moved far from the starting structure.", "The crystal's strongest bonds, judged by their lengths, formed layers before its relaxation, and now form a three-dimensional network."]}, "run_times": {"this_property": ["HSE06 single point with band energies, 2 runs (6 atoms): 8 s (24 k-points, bands at 3 k-points) and 19 s (105 k-points, bands at 13 k-points) on 16 vCPUs (AMD EPYC).", "HSE06+SOC single point with band energies (6 atoms, 24 k-points, bands at 3 k-points): 39 s on 16 vCPUs (AMD EPYC).", "Together these used 18 vCPU-minutes."]}}